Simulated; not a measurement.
{"formula": "NbSb3(PO4)6", "space_group": "R3", "property": "relaxed structure and formation energy", "method": {"name": "r²SCAN", "program": "dft", "known_error": "On oxides and halides in our tests, it missed measured formation enthalpies by 0.07 eV per atom and volumes by 1% on average. Its competing phases and elements may have used any of our builds. Put on one zero, their energies agreed within 0.13 meV per atom in nine of ten, but about one magnetic run in fifty ended in another state."}, "notes": ["A learned potential took the relaxation's first steps, and DFT finished it. No distortion of lower symmetry was looked for, except any that an order of spins or orbitals brings, so the crystal may be unstable against one.", "The values with spin–orbit coupling rest on a further run, with no atom moved. All the others leave it out.", "The hull is built from a list of measured and predicted phases of these elements, in the same method. Most of those were relaxed by a learned potential and then loosely by DFT, which in a few left the potential's cell as it was.", "In our tests the cohesive energies of 22 transition metals missed by 0.4 eV per atom on average, and a compound carries its elements' errors in proportion.", "A label such as Sb1 counts that element's sites, in the structure's order.", "The formation energy is relative to bcc Nb, rhombohedral Sb, black P (measured enthalpies usually start from red P or else from white P, which lies higher) and O₂ molecules.", "Our list of phases has no other structure of this formula, so none was compared.", "The relaxed crystal is itself among the listed phases, one from the Materials Project.", "The gap in r²SCAN is typically 20 to 30% too narrow, by our tests."], "values": {"formation_energy_eV_per_atom": -2.161, "energy_above_hull_meV_per_atom": 2, "cohesive_energy_eV_per_atom": 5.18, "band_gap_eV": 1.8, "gap_is_direct": false, "least_direct_gap_eV": 1.87, "density_g_per_cm3": 3.62, "volume_Å3_per_atom": 13.87, "magnetic_order": "none", "formation_energy_with_spin_orbit_eV_per_atom": -2.157, "band_gap_with_spin_orbit_eV": 1.8, "least_direct_gap_with_spin_orbit_eV": 1.87, "dimensions_of_bonding": 3, "is_polar": true, "nearest_neighbours_Å": {"P–O": 1.49, "Nb–O": 1.95, "Sb–O": 1.96}, "neighbours": {"Nb": "6 O (3 at 1.95 and 3 at 1.97 Å) [NbO₆ octahedron, angles 83 to 97°]", "Sb1 and Sb3": "6 O at 1.96 to 1.97 Å [SbO₆ octahedron, angles 84 to 95°]", "Sb2": "6 O (3 at 2.18 and 3 at 2.29 Å) [SbO₆ octahedron, angles 84 to 101°]", "P1 and P2": "4 O at 1.49 to 1.56 Å", "O1, O3, O4, O5 and O8": "1 P at 1.50 to 1.56 Å and 1 Sb at 1.96 to 2.18 Å (P–O–Sb 134 to 151°)", "O2 and O7": "1 P at 1.54 to 1.55 Å and 1 Nb at 1.95 to 1.97 Å (P–O–Nb 146 to 152°)", "O6": "1 P at 1.49 Å and 1 Sb at 2.29 Å (P–O–Sb 139°)"}, "lowest_mixture_of_other_formulas": [{"formula": "SbP2O7", "space_group": "Pna2_1", "share_of_atoms": 0.353, "formation_energy_eV_per_atom": -2.056, "structure_is_from": "the Materials Project"}, {"formula": "SbO(PO4)", "space_group": "C2/c", "share_of_atoms": 0.288, "formation_energy_eV_per_atom": -1.939, "structure_is_from": "the Materials Project"}, {"formula": "Nb5O2(PO4)7", "space_group": "C2/c", "share_of_atoms": 0.247, "formation_energy_eV_per_atom": -2.613}, {"formula": "Sb2P4O13", "space_group": "C2/c", "share_of_atoms": 0.112, "formation_energy_eV_per_atom": -2.09, "structure_is_by_analogy": true}], "energy_above_that_mixture_meV_per_atom": 2}, "structure": {"cell": {"a": 8.567, "c": 22.251}, "sites": [["Nb", "3a", 0, 0, -0.0004], ["Sb", "3a", 0, 0, 0.2147], ["Sb", "3a", 0, 0, 0.4988], ["Sb", "3a", 0, 0, 0.7181], ["P", "9b", 0.0528, 0.6769, 0.2777], ["P", "9b", 0.0801, 0.3839, 0.7778], ["O", "9b", 0.0029, 0.1783, 0.7737], ["O", "9b", 0.0306, 0.8177, 0.9551], ["O", "9b", 0.0657, 0.8452, 0.5613], ["O", "9b", 0.0824, 0.8686, 0.2663], ["O", "9b", 0.1583, 0.7005, 0.3369], ["O", "9b", 0.1628, 0.3944, 0.1184], ["O", "9b", 0.1883, 0.4648, 0.7198], ["O", "9b", 0.2131, 0.4462, 0.8322]], "relaxed_in": "r²SCAN", "before_relaxation": {"source": "a calculated one from the Alexandria database", "space_group": "R3", "cell": {"a": 8.669, "c": 22.592}, "sites": [["Nb", "3a", 0, 0, 0], ["Sb", "3a", 0, 0, 0.2139], ["Sb", "3a", 0, 0, 0.4999], ["Sb", "3a", 0, 0, 0.7171], ["P", "9b", 0.0519, 0.6772, 0.2778], ["P", "9b", 0.0762, 0.3819, 0.7775], ["O", "9b", 0.0042, 0.1778, 0.7734], ["O", "9b", 0.0298, 0.8172, 0.9557], ["O", "9b", 0.065, 0.8428, 0.5617], ["O", "9b", 0.08, 0.8679, 0.2664], ["O", "9b", 0.1575, 0.7035, 0.3369], ["O", "9b", 0.1623, 0.4029, 0.1182], ["O", "9b", 0.1823, 0.4656, 0.72], ["O", "9b", 0.2093, 0.4451, 0.8315]]}}, "notes_on_the_results": {"notes": ["Through its 6 O, Nb shares corners with 6 P. Through its 6 O, each Sb shares corners with 6 P. Through its 4 O, each P shares corners with 1 Nb and 3 Sb.", "No moments survive from a start with parallel spins.", "The band gap is indirect, from the zone-boundary point k = (0.5, 0, 0.5) to Γ. The least direct gap lies at Γ. Here k is in the reciprocal axes of the conventional cell."]}, "run_times": {"relaxation_and_ground_state": ["The learned potential PET-MAD, first guess at the structure, which DFT may not use (34 atoms): 20 s on 4 vCPUs (AMD EPYC).", "r²SCAN single point, 2 runs (34 atoms): 13 s (25 k-points, spin-polarised) and 16 s (98 k-points) on 16 vCPUs (AMD EPYC).", "r²SCAN single point (34 atoms, 16 k-points): 15 s on 4 vCPUs (AMD EPYC).", "r²SCAN relaxation (34 atoms, 25 k-points, 9 steps): 20 s on 16 vCPUs (AMD EPYC).", "r²SCAN single point with band energies, 2 runs (34 atoms, 25 k-points): 17 s (bands at 25 k-points) and 26 s (bands at 44 k-points) on 16 vCPUs (AMD EPYC).", "r²SCAN+SOC single point with band energies (34 atoms, 16 k-points, bands at 9 k-points): 33 s on 16 vCPUs (AMD EPYC).", "Together these used 36 vCPU-minutes."]}}